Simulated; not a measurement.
{"formula": "WCoNi", "space_group": "Imm2", "property": "altermagnetism and spin splitting", "method": {"name": "r²SCAN", "program": "dft", "known_error": "Its classing of a given order agreed with a second analysis for all 137 antiferromagnets in our tests, so it is as sure as the calculated order and structure."}, "notes": ["These values belong to the calculated collinear order, which may well not be the real one, and another order would have others.", "The values leave out spin–orbit coupling.", "The remaining notes are on the crystal's structure and ground state.", "r²SCAN puts the magnetic metals Cr, Fe and Co too low in energy beside many of their compounds, so one that has been made can seem unstable, most of all where that element is among its competing phases.", "r²SCAN can give a metal moments that are too large, or that the real one lacks, and can choose the wrong order."], "caution": "The crystal's structure or ground state is in some doubt; see the notes after the results.", "values": {"is_altermagnet": false, "largest_spin_moment_within_a_sphere_μB": 1.29}, "structure": {"cell": {"a": 2.987, "b": 3.156, "c": 7.803}, "sites": [["W", "2a", 0, 0, 0], ["Co", "2a", 0, 0, 0.3306], ["Ni", "2a", 0, 0, 0.6691]], "relaxed_in": "r²SCAN", "starting_structure": "a calculated one from the Alexandria database"}, "ground_state": {"method": "r²SCAN", "program": "dft", "energy_above_hull_meV_per_atom": 99, "magnetic_order": "antiferromagnetic"}, "notes_on_the_results": {"notes": ["In the calculated order, spins are opposed in all of the Co–Co pairs at 2.99 Å and in all at 3.16 Å. The real crystal's pattern can be another.", "It isn't an altermagnet, since a translation takes one spin's atoms to the other's, which makes the two spins' bands the same at every k-point. None of the orders that were searched is one.", "The remaining notes are on the crystal's structure and ground state.", "The crystal's relaxation moved far from the starting structure."]}}